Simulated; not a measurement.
{"formula": "Cs2Li2BaBr6", "space_group": "C2/m", "property": "orbital make-up of the electronic states", "method": {"name": "r²SCAN+rVV10, with Löwdin's projections of the states", "program": "our DFT code", "known_error": "In our tests on 61 crystals, our DFT code and VASP agreed within 0.05 eV on a centre and 1 point on a share nine times in ten, but another choice of orbitals often changes a share by 10 to 60% of itself, and typically moves a centre by 0.1 eV, or by 0.3 for an early metal's d and 0.7 for a metal's p."}, "notes": ["Our DFT code projects the states on free atoms' orbitals, made orthogonal by Löwdin's method, and our own script averages over energy, so counts and shares are approximate.", "A shell's centre is the mean energy of the middle 80% of its filled states, over all its element's atoms, and its marks are the means around their 10% and 90% points. Its count includes its share of the bonds, so a formally empty shell has one too.", "Energies are from the valence-band top, and states are counted down to −17 eV. A shell may have gaps between its marks, so its centre is a mean and needn't be a level. Weight in a distant band can pull a mark far out, and the centre too.", "The shares of the highest filled and the lowest empty state are means over any states that are degenerate with them. Those within 0.3 eV can differ, since a flatter band nearby can outweigh that state.", "The empty d shell of Ba is projected on for the shares, and not for the counts.", "The empty d shell of Cs isn't projected on, so the other atoms' shares take in part of that weight.", "The d shell of Ba is wide enough to take in part of the neighbours' states, so its weight in the filled states can be too high.", "These states are calculated without spin–orbit coupling, which would split Ba 5p, Br 4p and Cs 5p.", "The remaining notes are on the crystal's structure and ground state.", "The gap of a halide in r²SCAN+rVV10 is typically 25 to 35% too narrow, by our tests."], "caution": "Some of these results are doubtful; see the notes after them.", "structure": {"cell": {"a": 13.78, "b": 7.979, "c": 8.596, "beta": 116.14}, "sites": [["Cs", "4i", 0.2148, 0, 0.686], ["Li", "4i", 0.4452, 0, 0.2713], ["Ba", "2a", 0, 0, 0], ["Br", "4i", 0.2529, 0, 0.1317], ["Br", "8j", 0.0531, 0.253, 0.3136]], "relaxed_in": "r²SCAN+rVV10", "starting_structure": "a calculated one from the Alexandria database"}, "values": {"filled_shells": {"Cs 5p": {"electrons_per_atom": 6.0, "centre_eV": -6.41, "lower_mark_eV": -6.5, "upper_mark_eV": -6.4}, "Ba 5p": {"electrons_per_atom": 6.0, "centre_eV": -10.86, "lower_mark_eV": -11.6, "upper_mark_eV": -10.8}, "Br 4p": {"electrons_per_atom": 5.8, "centre_eV": -0.77, "lower_mark_eV": -1.5, "upper_mark_eV": -0.2}}, "shares_within_0.3_eV_of_the_valence_band_top_percent": {"Br 4p": 98, "Ba 5d": 1, "the rest": 1}, "shares_within_0.3_eV_of_the_conduction_band_bottom_percent": {"Ba 5d": 10, "Br 4p": 3, "the rest": 87}, "shares_of_the_highest_filled_state_percent": {"Br 4p": 99, "the rest": 1}, "shares_of_the_lowest_empty_state_percent": {"Ba 5d": 7, "Br 4p": 1, "the rest": 92}}, "ground_state": {"method": "r²SCAN+rVV10", "program": "our DFT code", "energy_above_hull_meV_per_atom": 88, "magnetic_order": "none"}, "notes_on_the_results": {"notes": ["The highest energy at which Cs 5p holds most of the states is −6.37 eV, and the next band begins 4.50 eV above that. The highest energy at which Ba 5p holds most of the states is −10.77 eV, and the next band begins 4.25 eV above that.", "The rest of the states lies in shells that aren't named, such as most elements' outer s, or in no orbital, as between the atoms. At the conduction-band bottom it is so large that the named shells are a poor description. Most metals' empty p shells aren't projected on, so their neighbours' counts and shares take in part of that weight."]}, "run_times": {"this_property": ["Our DFT code, r²SCAN+rVV10 single point with density of states, 2 runs (11 atoms, 4×4×4 k-mesh, 567-point k-mesh for the density of states): 44 to 66 s each on 16 vCPUs (Intel Xeon).", "Of these, the runs added for the analysis of the shells (methods run: r²SCAN+rVV10) used 12 vCPU-minutes.", "Of these, the runs added for the analysis of the band edges (methods run: r²SCAN+rVV10) used 18 vCPU-minutes.", "A calculation may also rest on runs that weren't added for it."]}}